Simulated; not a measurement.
{"formula": "Mg2HfFeRh4", "space_group": "P4/mmm", "property": "relaxed structure and formation energy", "method": {"name": "r²SCAN", "program": "dft", "known_error": "On magnetic metals in our tests, it missed measured formation enthalpies by 0.08 eV per atom and volumes by 2% on average. Its competing phases and elements may have used any of our builds. Put on one zero, their energies agreed within 0.13 meV per atom in nine of ten, but about one magnetic run in fifty ended in another state."}, "notes": ["A learned potential took the relaxation's first steps, and DFT finished it. No distortion of lower symmetry was looked for, except any that an order of spins or orbitals brings, so the crystal may be unstable against one.", "The values with spin–orbit coupling rest on a further run, with no atom moved and the spins started along c. All the others leave it out.", "The hull is built from a list of measured and predicted phases of these elements, in the same method. Most of those were relaxed by a learned potential and then loosely by DFT, which in a few left the potential's cell as it was.", "In our tests the cohesive energies of 22 transition metals missed by 0.4 eV per atom on average, and a compound carries its elements' errors in proportion.", "The states at the Fermi level are averaged over about 0.1 eV.", "A label such as Mg1 counts that element's sites, in the structure's order.", "Our list of phases has no other structure of this formula, so none was compared.", "r²SCAN puts the magnetic metals Cr, Fe and Co too low in energy beside many of their compounds, so one that has been made can seem unstable, most of all where that element is among its competing phases. In our tests, the formation energies of CoSb, Co₂P, Zr₂Co, HfCo₂, FeGe, FeSi and Cr₃Si lay about 0.1 to 0.2 eV per atom above measured ones, but those of Pt's alloys with Cr or Fe (CrPt₃, FePt, FePt₃ and Fe₃Pt) lay about as far below.", "r²SCAN can give a metal moments that are too large, or that the real one lacks, and can choose the wrong order."], "structure": {"cell": {"a": 4.373, "c": 6.208}, "sites": [["Mg", "1a", 0, 0, 0], ["Mg", "1d", 0.5, 0.5, 0.5], ["Hf", "1b", 0, 0, 0.5], ["Fe", "1c", 0.5, 0.5, 0], ["Rh", "4i", 0, 0.5, 0.2403]], "relaxed_in": "r²SCAN", "before_relaxation": {"source": "a calculated one from the Open Quantum Materials Database", "space_group": "P4/mmm", "cell": {"a": 4.401, "c": 6.252}, "sites": [["Mg", "1a", 0, 0, 0], ["Mg", "1d", 0.5, 0.5, 0.5], ["Hf", "1b", 0, 0, 0.5], ["Fe", "1c", 0.5, 0.5, 0], ["Rh", "4i", 0, 0.5, 0.2407]]}}, "values": {"formation_energy_eV_per_atom": -0.656, "energy_above_hull_meV_per_atom": 12, "cohesive_energy_eV_per_atom": 5.18, "band_gap_eV": 0.0, "states_at_fermi_level_per_eV_per_atom": 0.19, "unenhanced_sommerfeld_coefficient_mJ_per_K2_per_mol_of_atoms": 0.45, "density_g_per_cm3": 9.71, "volume_Å3_per_atom": 14.84, "magnetic_order": "ferromagnetic", "kind_of_order_is_decided_in_this_method": true, "net_moment_μB_per_formula_unit": 4.28, "formation_energy_with_spin_orbit_eV_per_atom": -0.656, "band_gap_with_spin_orbit_eV": 0.0, "states_at_fermi_level_with_spin_orbit_per_eV_per_atom": 0.19, "dimensions_of_bonding": 3, "is_polar": false, "nearest_neighbours_Å": {"Fe–Rh": 2.65, "Mg–Rh": 2.65, "Hf–Rh": 2.72}, "neighbours": {"Mg1": "8 Rh at 2.65 Å, 4 Fe at 3.09 Å and 2 Hf at 3.10 Å", "Mg2": "8 Rh at 2.72 Å, 4 Hf at 3.09 Å and 2 Fe at 3.10 Å", "Hf": "8 Rh at 2.72 Å and 6 Mg (4 at 3.09 and 2 at 3.10 Å)", "Fe": "8 Rh at 2.65 Å and 6 Mg (4 at 3.09 and 2 at 3.10 Å)", "Rh": "4 Mg (2 at 2.65 and 2 at 2.72 Å), 2 Fe at 2.65 Å, 2 Hf at 2.72 Å and 5 Rh (1 at 2.98 and 4 at 3.09 Å)"}, "lowest_mixture_of_other_formulas": [{"formula": "MgFe2Rh3", "space_group": "P4/mmm", "share_of_atoms": 0.375, "formation_energy_eV_per_atom": -0.373, "structure_is_from": "Alexandria"}, {"formula": "Mg2HfRh3", "space_group": "P-3m1", "share_of_atoms": 0.375, "formation_energy_eV_per_atom": -0.805, "structure_is_by_analogy": true}, {"formula": "MgHfRh2", "space_group": "Fm-3m", "share_of_atoms": 0.25, "formation_energy_eV_per_atom": -0.906, "structure_is_from": "the Materials Project"}], "energy_above_that_mixture_meV_per_atom": 12}, "notes_on_the_results": {"notes": ["The formation energy is relative to hcp Mg, hcp Hf, ferromagnetic bcc Fe and fcc Rh.", "Its electrons could fill whole bands, but these overlap the next by at least 1.59 eV."]}, "run_times": {"relaxation_and_ground_state": ["The learned potential PET-OMat, first guess at the structure, which DFT may not use (8 atoms): 8 s on 4 vCPUs (AMD EPYC).", "r²SCAN single point, 11 runs: from 9 s (8 atoms, 72 k-points, spin-polarised) to 29 s (16 atoms, 200 k-points, spin-polarised, light settings) on 4 vCPUs (AMD EPYC), summing to 3.5 min.", "r²SCAN single point, 4 runs (spin-polarised): from 17 s (16 atoms, 256 k-points, light settings) to 29 s (32 atoms, 98 k-points, light settings) on 16 vCPUs (AMD EPYC), summing to 82 s.", "r²SCAN relaxation (8 atoms, 288 k-points, spin-polarised, 4 steps): 11 s on 16 vCPUs (AMD EPYC).", "r²SCAN single point with band energies (8 atoms, 720 k-points, bands at 186 k-points, spin-polarised): 12 s on 16 vCPUs (AMD EPYC).", "r²SCAN single point with density of states (8 atoms, 245 k-points, 1,960-point k-mesh for the density of states, spin-polarised): 11 s on 16 vCPUs (AMD EPYC).", "r²SCAN+SOC single point with density of states (8 atoms, 245 k-points, 1,960-point k-mesh for the density of states): 30 s on 16 vCPUs (AMD EPYC).", "Together these used 53 vCPU-minutes."]}}